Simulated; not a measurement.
{"material": "AlN with Mg on 8.33% of the cation sites and Zr on 8.33% of the cation sites, as a (0001) film at +3% biaxial strain", "series": ["AlN with 4 Mg on cation sites and 4 X on cation sites, in a cell of 48 formula units, as a film at +3% strain: the element X changes", "AlN with 4 Mg on cation sites and 4 Zr on cation sites, in a cell of 48 formula units, as a film: the strain changes", "AlN with 4 X on cation sites and 4 Zr on cation sites, in a cell of 48 formula units, as a film at +3% strain: the element X changes", "AlN with n Mg on cation sites and n Zr on cation sites, in a cell of 48 formula units, as a film at +3% strain: the number n changes"], "method": "Plane-wave PAW DFT in our DFT code, with static nuclei, in a neutral periodic cell of 48 formula units, Al40Mg4Zr4N48. Structures were searched with the learned potential PET-MAD, which also proposed the steps, and relaxed on r²SCAN+rVV10's forces at the k-point (¼, ¼, ¼). Values in r²SCAN, PBEsol and LDA are each relaxed again in that functional, on its own lattice, and HSE06's are single points on the r²SCAN+rVV10 structures. Energies, gaps and charges are taken on four k-points that include Γ, after a search for lower electronic states, which also tries spin in the main method, and in the others if the gap is narrow. A gap is between the last filled and the first empty level there, a defect's included. The smooth cutoff is centred at 570 eV, or 510 eV in HSE06. The film is a bulk cell with no surfaces, whose plane is held at this strain from the same composition's stress-free wurtzite phase (positive is tensile). Its height is free. The cations are in one fixed quasi-random arrangement. Coordinations are Hoppe's effective ones, with their weighted bond lengths. The dopants' and vacancies' sites aren't searched again in the reversed state, so it can differ in energy. Uniform reversal is a climbing elastic band on which the columns of atoms along c are held in step. The atoms are otherwise free. A barrier is its top over the starting state. That top wasn't tested for a second unstable direction, so a lower way may lie beside it. The polarisation is half the charge that a reversal moves along c, by Berry phases. Those phases, and the images' and the reversed state's energies, are at (¼, ¼, ¼). The steepest slope is the field along c at which the band's own path would run downhill throughout. Nothing is relaxed in a field, so it only estimates the intrinsic coercive field. Real films switch by nuclei and moving walls, at lower fields. The free path holds no atoms, and its barrier depends on the cell's size. It was searched with PET-MAD, on which its way between the saddles rests. The other methods have only the saddle that is highest in the main one.", "known_errors": ["The checks against measurements give mean differences, for r²SCAN+rVV10 unless another method is named. Our marks were set beforehand. A value's is in brackets, and changes between compositions or stresses have to be within 50% of their size, with 80% going the right way.", "The polarisation, against the remanent one of AlScN, AlBN, AlYN, AlGdN, GaScN and ZnMgO films: 7% off on 15 values (mark 10%); the changes are 37% off; 6 of 6 go the right way. This met our marks.", "The steepest slope of a uniform reversal's energy against its polarisation, in stress-free cells, against alloy films' coercive fields: 4.0 times as large on 9 values (mark 50%). This missed our marks. In clamped AlScN it's 6 times. Films switch by nuclei and moving walls.", "That slope's relative changes, against those of coercive fields: the changes are 39% off; 12 of 14 go the right way. This met our marks.", "Barriers have no measured values. Other dopants weren't checked, nor the effects of vacancies.", "VASP's r²SCAN+rVV10 differs by 1% on 6 barriers (of 228 meV per formula unit on average).", "In undoped crystals, on 24 barriers (of 409 meV per formula unit on average), the differences from the RPA are 3% for r²SCAN+rVV10, 4% for r²SCAN, 8% for PBEsol, 4% for LDA and 2% for HSE06.", "The free path is searched twice, the second time harder, and the lower sound one is kept. ", "Our DFT code warns that the Berry phases' mesh is coarse, but 2×2×4 k-points changed 7 polarisations by 0.2% at most.", "Another quasi-random arrangement of the dopants changed 12 uniform barriers by 4% on average, and 19 meV per formula unit at most."], "starting_state": {"r²SCAN+rVV10": {"a_A": 3.269, "c_A": 4.874, "c_over_a": 1.491, "mean_u": 0.3983, "least_and_most_buckling_of_a_column_A": [0.26, 0.57], "volume_per_cation_site_A3": 22.56, "by_element": {"Al": {"coordination": 4.0, "bond_A": 1.921, "bader_charge_e": 2.49}, "Mg": {"coordination": 4.0, "bond_A": 2.091, "bader_charge_e": 1.7}, "Zr": {"coordination": 4.1, "bond_A": 2.085, "bader_charge_e": 2.31}, "N": {"coordination": 3.9, "bond_A": 1.941, "bader_charge_e": -2.41}}, "mean_stress_in_the_plane_GPa": 10.6}, "gap_eV": {"r²SCAN+rVV10": 2.76, "HSE06": 3.57}}, "uniform_reversal": {"by the layered hexagonal structure": {"motion": "Each buckled layer flattens, and buckles the other way.", "barrier_meV_per_formula_unit": {"r²SCAN+rVV10": 136.5, "r²SCAN": 144.6, "PBEsol": 107.7, "LDA": 104.0, "HSE06": 134.3}, "polarisation_uC_per_cm2": {"r²SCAN+rVV10": 106.9, "r²SCAN": 107.4, "PBEsol": 104.3, "LDA": 105.2}, "steepest_slope_as_a_field_there_and_back_MV_per_cm": {"r²SCAN+rVV10": [15.9, 15.9], "r²SCAN": [16.6, 16.6], "PBEsol": [13.0, 13.0], "LDA": [12.9, 13.0]}, "reversed_state's_energy_meV_per_formula_unit": {"r²SCAN+rVV10": -0.7, "r²SCAN": -0.5, "PBEsol": -0.4, "LDA": -0.9}, "r²SCAN+rVV10": {"anions'_mean_travel_against_the_cations_A": 0.983, "effective_charge_of_an_anion_over_that_travel_e": -3.06, "images": {"charge_switched_uC_per_cm2": [0.0, 8.1, 19.0, 32.9, 50.8, 75.9, 106.7, 137.5, 161.8, 179.7, 193.7, 205.1, 213.7], "energy_meV_per_formula_unit": [0.0, 8.2, 30.6, 61.1, 94.3, 124.2, 136.5, 124.0, 95.1, 62.4, 31.7, 8.0, -0.7], "largest_force_left_eV_per_A": 0.03}}, "top": {"r²SCAN+rVV10": {"a_A": 3.269, "c_A": 4.34, "c_over_a": 1.327, "mean_u": 0.499, "least_and_most_buckling_of_a_column_A": [0.0, 0.03], "volume_per_cation_site_A3": 20.09, "by_element": {"Al": {"coordination": 4.1, "bond_A": 1.907, "bader_charge_e": 2.52}, "Mg": {"coordination": 4.6, "bond_A": 2.049, "bader_charge_e": 1.7}, "Zr": {"coordination": 4.6, "bond_A": 2.063, "bader_charge_e": 2.3}, "N": {"coordination": 4.1, "bond_A": 1.926, "bader_charge_e": -2.44}}, "mean_stress_in_the_plane_GPa": -11.0}, "gap_eV": {"r²SCAN+rVV10": 2.06, "HSE06": 2.81}}}}, "lowest_free_path_found": {"search": "PET-MAD relaxed 10 paths, towards 1 reversed state. The one that was kept, by its r²SCAN+rVV10 top, began as the route by the layered hexagonal structure, taken by single columns. It has 15 high summits in PET-MAD, of which r²SCAN+rVV10 refined 2.", "barrier_meV_per_formula_unit": {"r²SCAN+rVV10": 63.8, "r²SCAN": 62.5, "PBEsol": 60.4, "LDA": 61.4, "HSE06": 62.4}, "r²SCAN+rVV10": {"barrier_eV_per_cell": 3.06, "barrier_over_the_lowest_uniform_one": 0.47, "columns_at_the_top": {"under a fifth of the way": 9, "on their way": 2, "over four fifths of the way": 13}}, "top": {"r²SCAN+rVV10": {"a_A": 3.269, "c_A": 4.859, "c_over_a": 1.486, "mean_u": 0.5092, "least_and_most_buckling_of_a_column_A": [-0.54, 0.55], "volume_per_cation_site_A3": 22.49, "by_element": {"Al": {"coordination": 3.9, "bond_A": 1.911, "bader_charge_e": 2.5}, "Mg": {"coordination": 4.0, "bond_A": 2.098, "bader_charge_e": 1.7}, "Zr": {"coordination": 4.1, "bond_A": 2.088, "bader_charge_e": 2.32}, "N": {"coordination": 3.8, "bond_A": 1.931, "bader_charge_e": -2.42}}, "mean_stress_in_the_plane_GPa": 7.9}, "gap_eV": {"r²SCAN+rVV10": 2.6, "HSE06": 3.35}}}, "changes": {"from": "AlN with Mg on 8.33% of the cation sites and Zr on 8.33% of the cation sites, as a (0001) film at 0% biaxial strain", "the barrier to uniform reversal by the layered hexagonal structure, in meV per formula unit": {"r²SCAN+rVV10": -187.2, "r²SCAN": -184.3, "PBEsol": -180.3, "LDA": -187.4, "HSE06": -183.9, "methods_agree_on_the_sign": "yes"}, "the barrier on the lowest free path found, in meV per formula unit": {"r²SCAN+rVV10": -18.5, "r²SCAN": -16.6, "PBEsol": -20.3, "LDA": -22.1, "HSE06": -17.6, "methods_agree_on_the_sign": "yes"}, "the polarisation that reverses by the layered hexagonal structure, in μC/cm²": {"r²SCAN+rVV10": -16.8, "r²SCAN": -16.3, "PBEsol": -18.2, "LDA": -18.8, "methods_agree_on_the_sign": "yes"}}, "r²SCAN+rVV10_structure_at_the_top_by_the_layered_hexagonal_structure": {"cell_A": [[9.808, 0.0, 0.0], [0.0, 11.326, 0.0], [0.0, 0.0, 8.68]], "fractional_positions": {"Al": "0.0022 0.9994 0.9733; 0.1658 0.2448 0.9741; 0.0006 0.1625 0.2234; 0.1650 0.4104 0.2130; 0.9959 0.9994 0.4759; 0.1610 0.2459 0.4750; 0.0000 0.1646 0.7259; 0.1610 0.4091 0.7366; 0.0030 0.5031 0.9640; 0.1633 0.7573 0.9550; 0.0036 0.6717 0.2239; 0.1652 0.9245 0.2311; 0.9990 0.5021 0.4866; 0.1611 0.7562 0.4929; 0.9999 0.6677 0.7256; 0.1648 0.9236 0.7180; 0.3304 0.0015 0.9732; 0.4990 0.2457 0.9667; 0.3322 0.1681 0.2293; 0.4985 0.4043 0.2159; 0.5051 0.2435 0.4822; 0.3315 0.1653 0.7194; 0.3334 0.4952 0.9652; 0.4981 0.7559 0.9503; 0.4983 0.9290 0.2247; 0.5022 0.7579 0.4988; 0.5008 0.9252 0.7247; 0.8339 0.2469 0.9622; 0.6652 0.1616 0.2171; 0.6706 0.9987 0.4759; 0.8321 0.2445 0.4877; 0.6668 0.1618 0.7321; 0.8369 0.4155 0.7265; 0.6650 0.4992 0.9541; 0.8393 0.7518 0.9627; 0.8363 0.9215 0.2176; 0.6694 0.4990 0.4971; 0.8380 0.7543 0.4875; 0.6713 0.6702 0.7257; 0.8345 0.9197 0.7318", "Mg": "0.3332 0.0028 0.4752; 0.5045 0.4078 0.7338; 0.3310 0.6690 0.7285; 0.6670 0.9982 0.9740", "Zr": "0.3271 0.6704 0.2189; 0.3330 0.4907 0.4890; 0.8364 0.4126 0.2246; 0.6673 0.6724 0.2248", "N": "0.9998 0.0023 0.2236; 0.1616 0.2481 0.2216; 0.9971 0.1648 0.4762; 0.1497 0.4088 0.4732; 0.9981 0.0024 0.7251; 0.1631 0.2470 0.7269; 0.9983 0.1659 0.9726; 0.1634 0.4136 0.9748; 0.0132 0.5087 0.2230; 0.1556 0.7615 0.2230; 0.0001 0.6654 0.4781; 0.1556 0.9159 0.4748; 0.0011 0.5003 0.7272; 0.1554 0.7583 0.7247; 0.0019 0.6663 0.9709; 0.1655 0.9192 0.9738; 0.3302 0.0044 0.2189; 0.5011 0.2432 0.2232; 0.3311 0.1814 0.4732; 0.5160 0.4088 0.4689; 0.3306 0.0017 0.7294; 0.5008 0.2353 0.7250; 0.3313 0.1686 0.9752; 0.5013 0.4151 0.9784; 0.3323 0.4859 0.2176; 0.4975 0.7665 0.2240; 0.3328 0.6751 0.4754; 0.5091 0.9162 0.4763; 0.3231 0.4908 0.7286; 0.5105 0.7561 0.7246; 0.3317 0.6656 0.9705; 0.4894 0.9147 0.9723; 0.6694 0.9989 0.2297; 0.8341 0.2377 0.2248; 0.6703 0.1647 0.4747; 0.8351 0.4159 0.4819; 0.6711 0.9995 0.7193; 0.8342 0.2503 0.7246; 0.6687 0.1755 0.9739; 0.8361 0.4173 0.9686; 0.6549 0.4942 0.2235; 0.8460 0.7564 0.2256; 0.6687 0.6663 0.4816; 0.8351 0.9155 0.4749; 0.6778 0.5051 0.7270; 0.8360 0.7513 0.7241; 0.6680 0.6680 0.9681; 0.8446 0.9114 0.9739"}}, "run_times": ["one route's r²SCAN+rVV10 relaxations and elastic bands in our DFT code, with starts and steps from PET-MAD (96 atoms): 785 s on 8 vCPUs (AMD EPYC 9755).", "a search for paths with PET-MAD, and its r²SCAN+rVV10 saddles in our DFT code, 2 runs (96 atoms): 2,588 to 7,703 s each on 16 vCPUs (AMD EPYC 9755, Intel Xeon 6975P-C).", "r²SCAN+rVV10 single points in our DFT code, with a search for lower electronic states and Bader charges (96 atoms): 398 s on 8 vCPUs (AMD EPYC 9755).", "the phases, bands and saddle relaxed again in r²SCAN, in our DFT code, with steps from PET-MAD (96 atoms): 442 s on 8 vCPUs (AMD EPYC 9755).", "r²SCAN single points in our DFT code, with a search for lower electronic states (96 atoms): 201 s on 8 vCPUs (AMD EPYC 9755).", "the phases, bands and saddle relaxed again in PBEsol, in our DFT code, with steps from PET-MAD (96 atoms): 278 s on 8 vCPUs (AMD EPYC 9755).", "PBEsol single points in our DFT code, with a search for lower electronic states (96 atoms): 59 s on 8 vCPUs (AMD EPYC 9755).", "the phases, bands and saddle relaxed again in LDA, in our DFT code, with steps from PET-MAD (96 atoms): 269 s on 8 vCPUs (AMD EPYC 9755).", "LDA single points in our DFT code, with a search for lower electronic states (96 atoms): 36 s on 8 vCPUs (AMD EPYC 9755).", "HSE06 single points in our DFT code, with a search for lower electronic states (96 atoms): 24 s on one H100.", "r²SCAN+rVV10 single points in our DFT code, with a search for lower electronic states and Berry phases (96 atoms): 454 s on 8 vCPUs (AMD EPYC 9755).", "r²SCAN single points in our DFT code, with a search for lower electronic states and Berry phases (96 atoms): 321 s on 8 vCPUs (AMD EPYC 9755).", "PBEsol single points in our DFT code, with a search for lower electronic states and Berry phases (96 atoms): 80 s on 8 vCPUs (AMD EPYC 9755).", "LDA single points in our DFT code, with a search for lower electronic states and Berry phases (96 atoms): 64 s on 8 vCPUs (AMD EPYC 9755)."]}